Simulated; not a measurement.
{"formula": "GdAu2Si2", "space_group": "I4/mmm", "property": "magnetic moments under pressure", "method": {"name": "r²SCAN, from cells of slightly less and more volume with the shape and atoms relaxed, at 0 K", "program": "dft", "known_error": "In our tests of r²SCAN on three strongly magnetic metals, the net moment's fall with pressure was within 12% of the measured one in two of them, but three times too small in YFe₂, and in 29 crystals whose d ln m/d ln V was 1 or more, another meta-GGA found no magnetic order in half, and typically differed by a factor of two in the rest."}, "notes": ["The values leave out spin–orbit coupling.", "The remaining notes are on the crystal's structure and ground state.", "r²SCAN can choose the wrong magnetic order in a metal."], "structure": {"cell": {"a": 4.263, "c": 10.2}, "sites": [["Gd", "2a", 0, 0, 0], ["Au", "4d", 0, 0.5, 0.25], ["Si", "4e", 0, 0, 0.3872]], "relaxed_in": "r²SCAN", "starting_structure": "a measured one from the Crystallography Open Database"}, "values": {"log_moment_slope_with_log_volume": 0.0, "hydrostatic_bulk_modulus_GPa": 122}, "ground_state": {"method": "r²SCAN", "program": "dft", "energy_above_hull_meV_per_atom": 0, "magnetic_order": "antiferromagnetic"}, "notes_on_the_results": {"notes": ["With 2% less and more volume (steps of 0.02 in ln V), and the shape and atoms relaxed, in the same magnetic order, the pressure changes by +2.57 and −2.32 GPa, which is a bulk modulus of 122 GPa. Each 1% of volume changes a by 0.42% and c by 0.17%.", "The integral of the spin density's size, which is 1.46 μB per atom, changes by −0.01% when squeezed and by 0.00% when stretched, so d ln m/d ln V is 0.00."]}, "run_times": {"this_property": ["r²SCAN relaxation in a fixed cell, 7 runs (10 atoms, 480 k-points, spin-polarised): from 27 s (1 step) to 80 s (4 steps) on 16 vCPUs (AMD EPYC), summing to 6.4 min."]}}